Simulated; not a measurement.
{"formula": "Tl2Fe(CO3)2", "space_group": "C2/m", "property": "electric field gradients and quadrupole couplings", "method": {"name": "r²SCAN+U+rVV10 (U = 2.5 eV on Fe)", "program": "dft", "known_error": "In our tests on 74 crystals, none a known magnet or with a U, 83 quadrupole couplings lay typically 10% from the measured ones, but small ones can be far off, and in four salts with nearly degenerate d orbitals Fe's Mössbauer splittings were mostly 1.6 to 3 times too large."}, "notes": ["The gradients are for atoms at rest. Vzz is the tensor's principal value of largest size. A coupling is the size of eQVzz/h, for the isotope's tabulated quadrupole moment Q (Stone, IAEA, INDC(NDS)-0833, 2021). A site's number counts its element's sites in the structure's order.", "Spin–orbit coupling is left out, which can move the gradients at and beside Tl. In our tests it moved some heavy elements' by next to nothing, and Bi's in Bi₂Se₃ by over half.", "We haven't compared a gradient at Tl with measurement, so the known error doesn't cover it.", "The gradients are those of the magnetic state, whose order, uneven filling of the orbitals or slight distortion can give a site a gradient or an asymmetry that the structure's symmetry forbids. Where it makes a site's atoms differ, the largest is given. An NQR line leaves out the hyperfine field of that order, which would split it.", "The remaining notes are on the crystal's structure and ground state.", "In our tests on oxides, the gap in r²SCAN with a U missed measured ones by 0.5 eV on average, and was about as often too wide as too narrow.", "With spin–orbit coupling a gap in r²SCAN+U+rVV10 is usually too narrow, so it needn't be nearer the real one than the gap without.", "r²SCAN+U+rVV10 can choose the wrong magnetic order, or give one to a crystal that really has none.", "With a U, an order of the d orbitals can distort a crystal far more than it really does."], "caution": "Some of these results are doubtful; see the notes after them.", "structure": {"cell": {"a": 9.009, "b": 5.204, "c": 7.052, "beta": 116.11}, "sites": [["Tl", "4i", 0.2122, 0, 0.6344], ["Fe", "2a", 0, 0, 0], ["C", "4i", 0.3937, 0, 0.1895], ["O", "4i", 0.2531, 0, 0.1973], ["O", "8j", 0.034, 0.2855, 0.8057]], "relaxed_in": "r²SCAN+U+rVV10 (U = 2.5 eV on Fe)", "starting_structure": "a calculated one from the Alexandria database"}, "values": {"sites": {"Tl": {"Vzz_1e21_V_per_m2": 9.12, "asymmetry": 0.02}, "Fe": {"Vzz_1e21_V_per_m2": -17.1, "asymmetry": 0.88}, "C": {"Vzz_1e21_V_per_m2": 2.77, "asymmetry": 0.05}, "O1": {"Vzz_1e21_V_per_m2": 12.4, "asymmetry": 0.94, "Vzz_axis": "along a (towards a neighbouring C)", "isotope": "17O", "quadrupole_coupling_size_MHz": 7.7, "highest_NQR_line_MHz": 2.06}, "O2": {"Vzz_1e21_V_per_m2": 12.2, "asymmetry": 0.99, "isotope": "17O", "quadrupole_coupling_size_MHz": 7.55, "highest_NQR_line_MHz": 2.0}}}, "ground_state": {"method": "r²SCAN+U+rVV10", "program": "dft", "energy_above_hull_meV_per_atom": 20, "magnetic_order": "antiferromagnetic"}, "notes_on_the_results": {"notes": ["By Löwdin's projections, O1's p orbital along the axis of Vzz holds 1.44 electrons, and the two across it 1.73 each on average; O2's p orbital along the axis of Vzz holds 1.44 electrons, and the two across it 1.73 each on average. These counts move charge from anions to cations, so they compare only between sites with like neighbours, and to about 0.03 electron. In our tests such counts followed large changes of a gradient, but not always those of about 10%.", "Where the asymmetry is near 1, Vzz's sign and axis say little.", "The remaining notes are on the crystal's structure and ground state.", "The crystal's relaxation began in space group R-3m with 11 atoms in the primitive cell, and didn't keep that symmetry.", "The electrons with a U may settle in several states, and this is the lowest that a search found in this cell."]}, "run_times": {"this_property": ["r²SCAN+U+rVV10 single point with electric field gradients (22 atoms, 144 k-points, spin-polarised): 98 s on 16 vCPUs (Intel Xeon).", "r²SCAN+U+rVV10 single point (22 atoms, 144 k-points, spin-polarised): 2.8 min on 16 vCPUs (Intel Xeon).", "Together these used 71 vCPU-minutes."]}}